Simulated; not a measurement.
{"title": "The resistivity that dilute Ir adds to TiSi2", "method": "Plane-wave PAW DFT in our DFT code, at 570 eV with a Fermi–Dirac smearing of 0.1 eV. In a small cell of 96 sites, r²SCAN relaxed each defect from one or more shaken starts with no symmetry, and the lowest end was searched for lower electronic and magnetic states in each functional but LAK, which is run without spin, and only where r²SCAN finds no moment. A moment that gains under 0.01 eV is dropped. That form, and up to two within 0.2 eV of it, were then relaxed with their symmetry held in a large cell of 192 sites at the crystal's own lattice, which chose between them. The resistivity is that of a lone defect in the infinite metal, to all orders in the large cell's self-consistent potential (on 3×3×3 k-points), and is averaged over its equivalent sites and orientations. One at.% is one defect for each 100 of the crystal's atoms. PBEsol, RPBE and LAK take the same structure, scaled to their own volume of the crystal. It's the cold, dilute limit, with no phonons, clusters or Kondo effect, and with no spin–orbit coupling unless that is named.", "our tests": "In our r²SCAN tests on about ten symmetric defects in six good metals, a denser mesh or a smearing of 0.04 eV changed the resistivity by at most 2%, and a cell of half the size by at most 4% (or 5% for one very weak scatterer). On 28 impurities' places, about twice as many fresh starts of the same kinds found nothing lower by more than about 0.01 eV, but other kinds of start often did. The functionals' spread is no bound on the error. Where H, B, C, N, O, F, P, S, Cl or Ar stands for a host atom, it was also searched from farther off that site. That found a lower form or pair at about one site in five, as their records say. Other guests had that search only in a few roomy hosts. About 600 of the searched sites also had a wider search in VASP, which led to a still lower form or pair at about 4% of them, so some of the rest probably have one too.", "lab check": "This method passed its lab check on elemental metals. The main method differed from the measured residual resistivities of 67 solutes and vacancies, in 12 elemental metals, by 30% on average, where our limit for passing is 35%. The 6 vacancies were off by a factor of 1.6 on average (5 too high), and the 12 solutes in cobalt by a factor of 1.6 on average (11 too low). The worst was a magnetic solute, too low by a factor of 4.9 in r²SCAN, but within a quarter in three other functionals. The main method differed from 6 less certain values, among them Ru's only two, by a factor of 2.3 on average. We found no measurement for Rh, Ir or a compound.", "host": {"formula": "TiSi2", "structure": "C54", "space group": "Fddd (70)", "a, b and c in r²SCAN, Å": [4.779, 8.229, 8.523]}, "defects": [{"defect": "Ir on the Ti site", "the added resistivity in the dilute limit, in µΩ·cm per at.%, as a mean over directions": {"r²SCAN": 29.4, "PBEsol": 28.4, "RPBE": 29.0, "LAK": 29.9}, "the methods' range, as % of their mean": 5, "that resistivity along each axis, in r²SCAN": {"a": 26.1, "b": 31.1, "c": 31.1}, "that resistivity from the small cell, in r²SCAN": {"relaxed": 29.7, "with the host's atoms left on their sites": 30.5, "relaxed, with spin–orbit coupling": 29.5}, "the relaxed defect, in r²SCAN": {"nearest atoms' distances from it, Å (and those of their sites in the perfect crystal)": ["4 Si at 2.54 (2.55)", "4 Si at 2.81 (2.74)", "2 Si at 2.86 (2.78)"], "largest move of a host atom, Å": 0.08, "swelling of the crystal at a fixed number of sites, Å³, from the stress": -5.1, "Bader charge, e": -1.3, "host atoms' median Bader charges, e": {"Ti": 1.25, "Si": -0.62}}, "search": {"starts": 1}}, {"defect": "Ir on the Si site", "the added resistivity in the dilute limit, in µΩ·cm per at.%, as a mean over directions": {"r²SCAN": 36.8, "PBEsol": 37.0, "RPBE": 36.7, "LAK": 36.3}, "the methods' range, as % of their mean": 2, "that resistivity along each axis, in r²SCAN": {"a": 32.5, "b": 35.4, "c": 42.5}, "that resistivity from the small cell, in r²SCAN": {"relaxed": 36.6, "with the host's atoms left on their sites": 36.6, "relaxed, with spin–orbit coupling": 35.9}, "the relaxed defect, in r²SCAN": {"nearest atoms' distances from it, Å (and those of their sites in the perfect crystal)": ["2 Si at 2.52 (2.53)", "2 Ti at 2.60 (2.53)", "1 Si at 2.63 (2.73)", "2 Si at 2.70 (2.76)", "1 Ti at 2.73 (2.72)", "2 Ti at 2.75 (2.77)"], "largest move of a host atom, Å": 0.1, "distance from the site's middle, Å": 0.06, "swelling of the crystal at a fixed number of sites, Å³, from the stress": 4.1, "Bader charge, e": -1.5, "host atoms' median Bader charges, e": {"Ti": 1.25, "Si": -0.63}}, "search": {"starts": 1}}], "where it sits": {"about": "Each place's energy over the lowest one's, in eV, with any host atom that it replaces returned to the crystal. Vibrations are left out, and this doesn't say how much dissolves. The energies depend on the host's chemical potentials, and are given at the two outer bounds, where one of its own point defects costs nothing. A compound that forms a second phase first can stop an eV or more short of either. A functional is left out if those defects lack it, or if in it they would form by themselves. A place that is lowest at both bounds is lowest at any composition, and otherwise these don't settle it.", "at the bound that is rich in Ti": {"on the Ti site": {"r²SCAN": 0.59, "PBEsol": 0.59, "RPBE": 0.62}, "on the Si site": {"r²SCAN": 0.0, "PBEsol": 0.0, "RPBE": 0.0}}, "at the bound that is rich in Si": {"on the Ti site": {"r²SCAN": 0.0, "PBEsol": 0.0, "RPBE": 0.0}, "on the Si site": {"r²SCAN": 4.9, "PBEsol": 4.7, "RPBE": 4.43}}, "halfway between those": {"on the Ti site": {"r²SCAN": 0.0, "PBEsol": 0.0, "RPBE": 0.0}, "on the Si site": {"r²SCAN": 2.15, "PBEsol": 2.06, "RPBE": 1.9}}}, "series": ["The resistivity of Ir in place of an atom in conductors for wiring", "The resistivity of foreign atoms on the Ti site of TiSi2", "The resistivity of foreign atoms on the Si site of TiSi2"], "structures, in r²SCAN": {"crystal": {"primitive vectors, Å": [[2.3894, 4.1146, 0.0], [-2.3894, 4.1146, 0.0], [2.3894, 0.0, 4.2614]], "atoms, Å": ["Ti 1.1947 6.172 2.1307", "Ti 0 4.1146 0", "Si 1.1947 0.7206 2.1307", "Si 1.1947 3.394 2.1307", "Si 0 1.3367 0", "Si 0 6.8926 0"], "supercell, in primitive vectors": [[2, 0, 2], [-4, 2, 2], [2, -4, -2]]}, "Ir on the Ti site": {"place in the crystal, Å": [1.195, 6.172, 2.131], "nearest atoms, from there": ["Ir 0 0 0", "Si 1.202 -0.774 -2.101", "Si -1.202 0.774 -2.101", "Si 1.202 0.774 2.101", "Si -1.202 -0.774 2.101", "Si 2.439 -1.386 0.035", "Si 2.439 1.386 -0.035", "Si -2.439 -1.386 -0.035", "Si -2.439 1.386 0.035", "Si 0 2.862 0", "Si 0 -2.862 0", "Ti 1.19 2.075 -2.136", "Ti -1.19 -2.075 -2.136", "Ti 1.19 -2.075 2.136", "Ti -1.19 2.075 2.136", "Si -1.195 3.372 -2.139", "Si 1.195 3.372 2.139", "Si -1.195 -3.372 2.139", "Si 1.195 -3.372 -2.139", "Si -3.583 -0.71 -2.14", "Si -3.583 0.71 2.14", "Si 3.583 0.71 -2.14", "Si 3.583 -0.71 2.14", "Si -0.006 -1.325 -4.259", "Si 0.006 1.325 -4.259", "Si 0.006 -1.325 4.259", "Si -0.006 1.325 4.259"]}, "Ir on the Si site": {"place in the crystal, Å": [1.195, 0.721, 2.131], "nearest atoms, from there": ["Ir 0 -0.059 0", "Si -1.146 0.616 -2.139", "Si 1.146 0.616 2.139", "Si 0 2.571 0", "Ti -1.213 -0.726 2.197", "Ti 1.213 -0.726 -2.197", "Ti 2.377 1.322 -0.002", "Ti -2.377 1.322 0.002", "Si 2.339 -1.417 0.019", "Si -2.339 -1.417 -0.019", "Ti 0 -2.789 0", "Si -1.185 2.058 2.153", "Si 1.185 2.058 -2.153", "Si -1.2 -2.069 -2.148", "Si 1.2 -2.069 2.148", "Ti -1.191 3.398 -2.125", "Ti 1.191 3.398 2.125", "Si -3.588 0.607 2.14", "Si 3.588 0.607 -2.14", "Ti 3.581 -0.725 2.135", "Ti -3.581 -0.725 -2.135", "Si -1.197 -3.497 2.135", "Si 1.197 -3.497 -2.135", "Ti -0.007 1.336 4.288", "Ti 0.007 1.336 -4.288", "Si 0.015 -1.44 4.289", "Si -0.015 -1.44 -4.289"]}}, "run_times": ["r²SCAN relaxation of the perfect crystal in our DFT code (6 atoms): 26 s on 8 vCPUs (AMD EPYC).", "r²SCAN relaxations from several starts, without symmetry, in our DFT code, 2 runs (96 atoms): 767 to 799 s each on 16 vCPUs (Intel Xeon 6975P-C).", "r²SCAN search for lower electronic states in our DFT code, 2 runs (96 atoms): 520 to 620 s each on 16 vCPUs (Intel Xeon 6975P-C).", "PBEsol stresses of the perfect crystal, for its volume, in our DFT code (6 atoms): 46 s on 8 vCPUs (AMD EPYC).", "PBEsol search for lower electronic states in our DFT code, 2 runs (96 atoms): 158 to 348 s each on 16 vCPUs (AMD EPYC, Intel Xeon 6975P-C).", "RPBE stresses of the perfect crystal, for its volume, in our DFT code (6 atoms): 32 s on 8 vCPUs (AMD EPYC).", "RPBE search for lower electronic states in our DFT code, 2 runs (96 atoms): 214 to 289 s each on 16 vCPUs (AMD EPYC, Intel Xeon).", "r²SCAN relaxation in our DFT code, 2 runs (192 atoms): 512 to 594 s each on 16 vCPUs (Intel Xeon, Intel Xeon 6975P-C).", "r²SCAN residual resistivity in our DFT code, 6 runs (96 to 192 atoms): 106 to 610 s each on 16 vCPUs (AMD EPYC, AMD EPYC 9755, Intel Xeon).", "PBEsol residual resistivity in our DFT code, 2 runs (192 atoms): 189 to 231 s each on 16 vCPUs (AMD EPYC).", "RPBE residual resistivity in our DFT code, 2 runs (192 atoms): 547 to 587 s each on 16 vCPUs (Intel Xeon).", "LAK stresses of the perfect crystal, for its volume, in our DFT code (6 atoms): 49 s on 8 vCPUs (AMD EPYC).", "LAK residual resistivity in our DFT code, 2 runs (192 atoms): 621 to 997 s each on 16 vCPUs (Intel Xeon).", "r²SCAN+SOC residual resistivity in our DFT code (96 atoms): 2,276 s on 16 vCPUs (Intel Xeon).", "r²SCAN single point on the perfect supercell in our DFT code, 2 runs (96 to 192 atoms): 23 to 41 s each on 16 vCPUs (AMD EPYC).", "PBEsol single point on the perfect supercell in our DFT code (192 atoms): 27 s on 16 vCPUs (AMD EPYC).", "RPBE single point on the perfect supercell in our DFT code (192 atoms): 26 s on 16 vCPUs (AMD EPYC).", "r²SCAN stresses of the perfect crystal, for its volume, in our DFT code (6 atoms): 47 s on 8 vCPUs (AMD EPYC).", "r²SCAN+SOC residual resistivity in our DFT code, in which at least one calculation stopped for want of memory: 1,518 s on 16 vCPUs (Intel Xeon 6975P-C).", "r²SCAN+SOC residual resistivity in our DFT code (96 atoms): 51 s on one H100."]}